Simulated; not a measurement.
{"what": "Decomposition of Ta(CH3O)5 in the gas", "formula": "TaC5H15O5", "about": "The first step by which one uncharged molecule falls into two, in the gas, which competes with atomic layer deposition. Routes of several steps, chains of radicals, reactions between molecules and those on surfaces weren't searched, and any of them can be far faster. The molecule is a precursor, a co-reactant or a possible by-product of a cycle that deposits a conductor, and may never have been made. Formulas show which atoms are joined, and no multiple bonds.", "method": {"program": "The DFT code, in Gaussian basis sets, with all electrons and scalar relativity (X2C), but for the values that are marked as in plane waves.", "search": "The learned potential OrbMol-v2 searched each species' shapes, conformers and spins. It also ranked the breaking of every bond outside a ring, and the usual eliminations, in which an atom or group moves through a ring of up to six to another that then leaves. It sought the saddles of up to six with low products. DFT followed the loss of each ligand from a metal, and what the potential found likeliest of the rest. Retro-ene steps, those that break two bonds of a ring, and most within one alkyl group weren't searched.", "structures": "The lowest few forms of each low spin, and the saddles, were relaxed in PBE0-D3(BJ), which also gave the harmonic vibrations. That used x2c-TZVPPall on C and H, and the energies' basis on other atoms.", "energies": "Single points on those structures, each with a search for lower electronic states, in x2c-TZVPPall (quadruple zeta from K on) with added diffuse functions, and with no counterpoise correction. Open shells are unrestricted, and so is a singlet where that lowers it. Each species has the spin that is lowest in ωB97M-V, which is the main method, and a saddle has the molecule's. ωB97M(2) is a double hybrid, which can fail badly for a partly filled d shell.", "CCSD(T)": "On restricted Hartree–Fock orbitals, in x2c-TZVPPall, plus MP2's change on going to x2c-QZVPPall with added diffuse functions. Hf to Hg instead have cc-pwCVTZ-PP and cc-pwCVQZ-PP, with core potentials. The valence is correlated, with any shells just under it. It isn't extrapolated to a complete basis.", "plane_waves": "Four functionals that are used on metals' surfaces are shown for comparison, and enter no rate. They are PAW single points on the same structures and spins, with 10 Å or more between periodic images, and cutoffs centred on 510 or 570 eV. RPBE has no dispersion, and optB88-vdW is close kin to rev-vdW-DF2, so their agreement shows little.", "thermal_terms": "An ideal gas of rigid rotors with unscaled harmonic vibrations, in one conformer. The entropy of modes under about 100 cm⁻¹ is damped by Grimme's formula. All the methods share these terms, and the spin–orbit shift.", "charges_and_bond_orders": "Intrinsic charges come from the DFT code's own form of intrinsic atomic orbitals, and bond orders are Wiberg–Mayer indices in similar orbitals.", "rates": "A channel with a saddle has transition-state theory's rate, with no tunnelling. One without is a rough ceiling, as no path was calculated: the equilibrium constant, times the rate at which its products would rejoin at every collision of hard spheres 5 Å across. That ceiling and kT/h cap every channel. A barrier to rejoining, a change of spin or the need to line up can make the real rate lower by powers of ten. Each is then slowed to 100 Pa of N2 by Lindemann and Hinshelwood's formula, with strong collisions and harmonic states. They're forward rates alone, and an error of 10 kJ/mol changes one 8-fold at 300 °C. The shared entropies' error can be tenfold too, and isn't in the spread."}, "check_against_measurements": "A check on 9 measured activation energies (of β-hydride elimination from alkyls of B, Al and Ga, and of the decay of SiH4, Si2H6 and GeH4) missed its marks, as only 5 gave a saddle in PBE0. With ωB97M-V added for such saddles, 9 of the same cases give one, and ωB97M-V is off by a mean of 10 kJ/mol (6.3%), and most on Si2H6, whose saddle lies under its products. Its changes between like molecules are 83% off, and too few are clear for a verdict. On 36 measured main-group bond enthalpies (nearly all to H, halogens or alkyls, and none of them to Ga or In), ωB97M-V is off by a mean of 10 kJ/mol (3.1%), and passes the marks that were set beforehand. On 30 measured transition metals' bond enthalpies (nearly all to F, Cl or methyl, and none of them to Zr or Hf), ωB97M-V is off by a mean of 18 kJ/mol (4.8%), and passes the marks that were set beforehand. On 19 measured enthalpies of splitting dimers (halides of Li, Na, K, Al, Ga, In, Sn and Fe, and Al2Me6), ωB97M-V is off by a mean of 5 kJ/mol (3.1%), and passes the marks that were set beforehand. Its cases on iron's chlorides hadn't all given a value. Those had too few cases like this molecule's fastest channel to check it. Against 5 measured rates of silanes' and aluminium alkyls' eliminations at high pressure, the rates were off by a mean factor of 18.1 in ωB97M-V, 19.8 in PBE0-D3(BJ) and 86.0 in r²SCAN-D4. As free-energy barriers, in ωB97M-V, 8 differences between them of over 0.2 eV (0.68 on average) were 29% off, and 100% had the right sign. So ωB97M-V missed our pass mark (tenfold, with differences under 50% off and 85% right in sign). No transition metal's rate was checked, nor the slowing at low pressure.", "searched": {"starts_of_the_molecule": 44, "channels_ranked_by_the_learned_potential": 6, "saddles_sought": 2, "saddles_that_it_found": 1}, "doubts": ["Some of these results are doubtful; see the notes after them."], "channels": [{"reaction": "Ta(CH3O)5 → Ta(CH3O)3(HCHO) + CH3OH", "how": "H moves from C to O through a ring of 5 atoms, and the bond between that O and Ta breaks", "products_less_the_molecule": {"enthalpy_at_298_K_kJ_per_mol": {"ωB97M-V": 186.7, "PBE0-D3(BJ)": 180.1, "r²SCAN-D4": 190.9, "ωB97M(2)": 185.1, "CCSD(T)": 188.4}, "agreement": "They agree on its sign, and span 11 kJ/mol, or 6% of ωB97M-V's.", "the_same_in_plane_waves": {"rev-vdW-DF2": 180.5, "r²SCAN+rVV10": 192.8, "optB88-vdW": 189.0, "RPBE": 137.7}, "spin–orbit_shift_within_those_kJ_per_mol (self-consistent two-component PBE0's)": -0.6, "PBE0-D3(BJ)_entropy_at_298_K_and_1_bar_J_per_mol_K": 160}, "saddle": {"notes": "It's the lowest of 40 tries with the learned potential, refined in PBE0-D3(BJ). It was followed downhill to both sides in PBE0-D3(BJ).", "over_the_molecule": {"enthalpy_at_298_K_kJ_per_mol": {"ωB97M-V": 190.7, "PBE0-D3(BJ)": 180.0, "r²SCAN-D4": 177.6, "ωB97M(2)": 186.6, "CCSD(T)": 190.2}, "agreement": "They agree on its sign, and span 13 kJ/mol, or 7% of ωB97M-V's.", "the_same_in_plane_waves": {"rev-vdW-DF2": 171.4, "r²SCAN+rVV10": 175.9, "optB88-vdW": 178.7, "RPBE": 176.9}, "spin–orbit_shift_within_those_kJ_per_mol (self-consistent two-component PBE0's)": -0.1, "PBE0-D3(BJ)_entropy_at_298_K_and_1_bar_J_per_mol_K": -24}, "in_PBE0-D3(BJ)": {"imaginary_wavenumber_cm⁻¹": 1252, "breaking": [{"bond": "C–H", "length_Å": 1.48, "PBE0_order": 0.38}, {"bond": "Ta–O", "length_Å": 2.21, "PBE0_order": 0.38}], "forming": [{"bond": "O–H", "length_Å": 1.225, "PBE0_order": 0.38}], "atoms_Å": "Ta 0.000 0.000 0.000; C -1.967 2.269 -0.559; H -2.949 2.266 -1.038; H -1.407 3.137 -0.918; H -2.094 2.356 0.524; O -1.289 1.085 -0.881; C 1.963 0.308 -1.031; H 0.932 -0.519 -1.696; H 2.144 1.065 -1.797; H 2.805 -0.380 -0.942; O 1.650 0.916 0.228; C -0.194 0.640 2.999; H 0.743 1.200 3.080; H -0.022 -0.379 3.361; H -0.944 1.116 3.637; O -0.644 0.621 1.677; C -0.088 -3.114 0.405; H 0.752 -3.735 0.725; H -0.969 -3.398 0.989; H -0.287 -3.295 -0.655; O 0.222 -1.771 0.612; C -0.751 -0.629 -3.090; H -1.825 -0.512 -2.936; H -0.355 0.344 -3.402; H -0.581 -1.351 -3.893; O -0.128 -1.093 -1.916"}}, "forward_rate_at_300_°C": {"log10_per_s_in_100_Pa_of_N2": {"ωB97M-V": -5.4, "PBE0-D3(BJ)": -4.4, "r²SCAN-D4": -4.2, "ωB97M(2)": -5.0, "CCSD(T)": -5.3}, "in_ωB97M-V": {"at_high_pressure": {"log10_per_s": -5.4, "Arrhenius_energy_kJ_per_mol": 198, "log10_of_the_prefactor_per_s": 12.7}, "log10_of_the_share_of_10_Pa_of_this_reactant_that_this_step_alone_would_split_at_equilibrium": -2.3}}}, {"reaction": "Ta(CH3O)5 → TaO(CH3O)4 + CH3", "how": "a covalent bond breaks", "products_less_the_molecule": {"enthalpy_at_298_K_kJ_per_mol": {"ωB97M-V": 369.0, "PBE0-D3(BJ)": 353.6, "r²SCAN-D4": 326.3, "ωB97M(2)": 371.7, "CCSD(T)": 367.1}, "agreement": "They agree on its sign, and span 45 kJ/mol, or 12% of ωB97M-V's.", "the_same_in_plane_waves": {"rev-vdW-DF2": 351.1, "r²SCAN+rVV10": 329.6, "optB88-vdW": 343.6, "RPBE": 306.5}, "PBE0-D3(BJ)_entropy_at_298_K_and_1_bar_J_per_mol_K": 165}, "ceiling_on_the_forward_rate_at_300_°C": {"log10_per_s_in_100_Pa_of_N2": {"ωB97M-V": -14.9, "PBE0-D3(BJ)": -13.6, "r²SCAN-D4": -11.1, "ωB97M(2)": -15.2, "CCSD(T)": -14.8}, "in_ωB97M-V": {"at_high_pressure": {"log10_per_s": -14.9, "Arrhenius_energy_kJ_per_mol": 368, "log10_of_the_prefactor_per_s": 18.6}, "log10_of_the_share_of_10_Pa_of_this_reactant_that_this_step_alone_would_split_at_equilibrium": -10.5}}}, {"reaction": "Ta(CH3O)5 → Ta(CH3O)4 + CH3O", "how": "a ligand leaves the metal", "products_less_the_molecule": {"enthalpy_at_298_K_kJ_per_mol": {"ωB97M-V": 421.5, "PBE0-D3(BJ)": 406.6, "r²SCAN-D4": 409.7, "ωB97M(2)": 434.0, "CCSD(T)": 440.4}, "agreement": "They agree on its sign, and span 34 kJ/mol, or 8% of ωB97M-V's.", "the_same_in_plane_waves": {"rev-vdW-DF2": 415.8, "r²SCAN+rVV10": 413.1, "optB88-vdW": 417.0, "RPBE": 361.1}, "spin–orbit_shift_within_those_kJ_per_mol (self-consistent two-component PBE0's)": -1.5, "PBE0-D3(BJ)_entropy_at_298_K_and_1_bar_J_per_mol_K": 191}, "ceiling_on_the_forward_rate_at_300_°C": {"log10_per_s_in_100_Pa_of_N2": {"ωB97M-V": -18.7, "PBE0-D3(BJ)": -17.4, "r²SCAN-D4": -17.7, "ωB97M(2)": -19.9, "CCSD(T)": -20.5}, "in_ωB97M-V": {"at_high_pressure": {"log10_per_s": -18.7, "Arrhenius_energy_kJ_per_mol": 416, "log10_of_the_prefactor_per_s": 19.2}, "log10_of_the_share_of_10_Pa_of_this_reactant_that_this_step_alone_would_split_at_equilibrium": -12.3}}}, {"reaction": "Ta(CH3O)5 → TaH(CH3O)4 + HCHO", "how": "an elimination", "products_less_the_molecule": {"enthalpy_at_298_K_kJ_per_mol": {"ωB97M-V": 213.0, "PBE0-D3(BJ)": 219.2, "r²SCAN-D4": 223.5, "ωB97M(2)": 213.8, "CCSD(T)": 217.4}, "agreement": "They agree on its sign, and span 10 kJ/mol, or 5% of ωB97M-V's.", "the_same_in_plane_waves": {"rev-vdW-DF2": 204.6, "r²SCAN+rVV10": 225.9, "optB88-vdW": 206.1, "RPBE": 168.1}, "spin–orbit_shift_within_those_kJ_per_mol (self-consistent two-component PBE0's)": -0.4, "PBE0-D3(BJ)_entropy_at_298_K_and_1_bar_J_per_mol_K": 156}, "saddle": "In 24 tries the learned potential found no saddle that joins these, which doesn't show that there is none. It has no rate."}], "oligomers": {"Ta2(CH3O)10 → 2 Ta(CH3O)5": {"enthalpy_at_298_K_kJ_per_mol": {"ωB97M-V": 163.6, "PBE0-D3(BJ)": 141.1, "r²SCAN-D4": 145.6, "ωB97M(2)": 170.3}, "agreement": "They agree on its sign, and span 29 kJ/mol, or 18% of ωB97M-V's.", "the_same_in_plane_waves": {"rev-vdW-DF2": 131.8, "r²SCAN+rVV10": 157.1, "optB88-vdW": 150.3, "RPBE": 11.1}, "spin–orbit_shift_within_those_kJ_per_mol (self-consistent two-component PBE0's)": -0.8, "PBE0-D3(BJ)_entropy_at_298_K_and_1_bar_J_per_mol_K": 243}, "log10_of_the_share_of_formula_units_that_are_single_in_10_Pa": {"100 °C": {"ωB97M-V": -3.4, "PBE0-D3(BJ)": -1.8, "r²SCAN-D4": -2.1, "ωB97M(2)": -3.9}, "200 °C": {"ωB97M-V": -1.0, "PBE0-D3(BJ)": -0.1, "r²SCAN-D4": -0.2, "ωB97M(2)": -1.4}, "300 °C": {"ωB97M-V": 0.0, "PBE0-D3(BJ)": 0.0, "r²SCAN-D4": 0.0, "ωB97M(2)": -0.1}, "400 °C": {"ωB97M-V": 0.0, "PBE0-D3(BJ)": 0.0, "r²SCAN-D4": 0.0, "ωB97M(2)": 0.0}}}, "these_channels_together": {"conditions": "10 Pa of the vapour in 100 Pa of N2. In ωB97M-V at 300 °C the fastest is Ta(CH3O)5 → Ta(CH3O)3(HCHO) + CH3OH, which has the rate of its saddle. Each channel is weighted by the share of the formula units that are in its reactant.", "fastest_of_them_at_300_°C": "the same in every method", "log10_of_the_forward_rate_per_s": {"100 °C": {"ωB97M-V": -18.4, "PBE0-D3(BJ)": -15.3, "r²SCAN-D4": -15.3, "ωB97M(2)": -18.3, "CCSD(T)": -18.3}, "200 °C": {"ωB97M-V": -10.2, "PBE0-D3(BJ)": -8.1, "r²SCAN-D4": -7.9, "ωB97M(2)": -10.1, "CCSD(T)": -10.1}, "300 °C": {"ωB97M-V": -5.4, "PBE0-D3(BJ)": -4.4, "r²SCAN-D4": -4.2, "ωB97M(2)": -5.1, "CCSD(T)": -5.3}, "400 °C": {"ωB97M-V": -2.7, "PBE0-D3(BJ)": -1.9, "r²SCAN-D4": -1.7, "ωB97M(2)": -2.4, "CCSD(T)": -2.6}}, "spread_across_methods_in_powers_of_ten": {"100 °C": 3.1, "200 °C": 2.3, "300 °C": 1.2, "400 °C": 1.0}, "°C_at_which_the_forward_rate_reaches_0.01_per_s": {"ωB97M-V": 430, "PBE0-D3(BJ)": 395, "r²SCAN-D4": 385, "ωB97M(2)": 415, "CCSD(T)": 430}, "°C_at_which_Ta(CH3O)5 → Ta(CH3O)3(HCHO) + CH3OH_alone_would_split_1%_of_10_Pa_of_its_reactant_at_equilibrium": {"ωB97M-V": 320, "PBE0-D3(BJ)": 295, "r²SCAN-D4": 330, "ωB97M(2)": 315, "CCSD(T)": 325}}, "species": [{"species": "Ta(CH3O)5", "spin_in_ωB97M-V": "singlet", "in_PBE0-D3(BJ)": {"ligands": [{"ligand": "CH3O", "count": 4, "distances_Å": {"Ta–O": [1.912]}, "summed_bond_order": 0.9, "intrinsic_charge_e": -0.38}, {"ligand": "CH3O", "count": 1, "distances_Å": {"Ta–O": [1.888]}, "summed_bond_order": 0.95, "intrinsic_charge_e": -0.35}], "centre's_charge_e": {"intrinsic": 1.85, "Bader": 3.02}, "dipole_moment_D": 0.88, "highest_filled_level_eV": -7.65, "orbital_gap_eV": 7.36, "zero_point_energy_kJ_per_mol": 549.5, "entropy_at_298_K_J_per_mol_K": 581, "atoms_Å": "Ta 0.000 0.000 0.000; C -2.105 2.227 0.002; H -3.144 1.929 0.173; H -2.103 3.087 -0.674; H -1.663 2.530 0.956; O -1.392 1.174 -0.580; C 2.683 0.321 -1.455; H 2.228 -0.251 -2.269; H 2.970 1.307 -1.829; H 3.583 -0.196 -1.114; O 1.789 0.463 -0.387; C -0.433 0.703 3.046; H 0.342 1.095 3.711; H -0.622 -0.345 3.305; H -1.352 1.275 3.217; O -0.023 0.804 1.725; C -0.538 -2.984 0.475; H 0.190 -3.629 0.975; H -1.541 -3.321 0.753; H -0.416 -3.092 -0.607; O -0.352 -1.659 0.878; C -1.118 -1.051 -2.744; H -1.656 -2.000 -2.642; H -1.849 -0.236 -2.765; H -0.581 -1.067 -3.698; O -0.226 -0.869 -1.695"}}, {"species": "Ta2(CH3O)10", "spin_in_ωB97M-V": "singlet", "in_PBE0-D3(BJ)": {"ligands": [{"ligand": "CH3O", "count": 3, "distances_Å": {"Ta–O": [1.893]}, "summed_bond_order": 0.96, "intrinsic_charge_e": -0.33}, {"ligand": "CH3O, bridging", "count": 2, "distances_Å": {"Ta–O": [2.118, 2.144]}, "summed_bond_order": 0.85, "intrinsic_charge_e": -0.41}, {"ligand": "CH3O", "count": 5, "distances_Å": {"Ta–O": [1.918]}, "summed_bond_order": 0.9, "intrinsic_charge_e": -0.37}], "distances_from_the_first_centre_to_the_others_Å": [3.47], "first_centre's_charge_e": {"intrinsic": 1.83, "Bader": 3.07}, "atoms_Å": "Ta 0.000 0.000 0.000; C 2.927 -0.582 0.715; H 3.676 0.137 1.058; H 3.061 -1.512 1.278; H 3.087 -0.789 -0.348; O 1.650 -0.064 0.927; C 0.064 -2.562 1.871; H 0.847 -1.942 2.310; H -0.747 -2.662 2.597; H 0.463 -3.555 1.655; O -0.410 -1.962 0.685; C 0.567 2.497 -1.730; H 0.993 3.410 -1.301; H 1.376 1.921 -2.190; H -0.142 2.791 -2.512; O -0.083 1.770 -0.735; C -1.732 1.867 1.818; H -2.803 1.674 1.944; H -1.336 2.216 2.777; H -1.601 2.661 1.075; O -1.068 0.716 1.417; C 0.638 -0.722 -2.968; H 1.577 -0.915 -3.497; H -0.049 -1.552 -3.153; H 0.193 0.189 -3.384; O 0.878 -0.590 -1.604; Ta -2.080 -2.748 -0.405; C -3.533 -3.183 -3.077; H -3.838 -2.285 -3.624; H -4.287 -3.958 -3.243; H -2.573 -3.528 -3.472; O -3.435 -2.907 -1.713; C -2.847 0.157 -1.204; H -3.418 0.312 -0.285; H -3.505 -0.285 -1.953; H -2.482 1.121 -1.561; O -1.751 -0.709 -0.969; C 0.537 -3.893 -1.594; H 1.256 -3.182 -1.174; H 0.862 -4.156 -2.604; H 0.535 -4.802 -0.981; O -0.735 -3.335 -1.631; C -3.458 -1.497 2.212; H -2.643 -0.821 2.486; H -4.387 -0.920 2.155; H -3.576 -2.246 3.003; O -3.201 -2.102 0.991; C -2.522 -5.069 1.572; H -2.918 -6.051 1.298; H -3.335 -4.474 2.002; H -1.753 -5.215 2.338; O -1.977 -4.451 0.450"}}, {"species": "Ta(CH3O)4", "spin_in_ωB97M-V": "doublet", "spins_relaxed_in_DFT": ["doublet"], "in_PBE0-D3(BJ)": {"ligands": [{"ligand": "CH3O", "count": 2, "distances_Å": {"Ta–O": [1.887]}, "summed_bond_order": 0.98, "intrinsic_charge_e": -0.35}, {"ligand": "CH3O", "count": 2, "distances_Å": {"Ta–O": [1.9]}, "summed_bond_order": 0.94, "intrinsic_charge_e": -0.38}], "centre's_charge_e": {"intrinsic": 1.45, "Bader": 2.48}, "atoms_Å": "Ta 0.000 0.000 0.000; C -0.332 2.875 1.223; H -0.762 3.771 0.767; H 0.705 3.094 1.497; H -0.892 2.645 2.135; O -0.399 1.816 0.325; C 2.138 -1.984 1.112; H 3.044 -1.383 1.237; H 1.661 -2.096 2.092; H 2.433 -2.975 0.756; O 1.275 -1.395 0.193; C 0.178 -0.638 -3.051; H 0.847 -1.502 -2.974; H -0.833 -0.999 -3.271; H 0.508 -0.015 -3.887; O 0.198 0.109 -1.878; C -1.715 -1.810 1.869; H -1.108 -2.705 1.691; H -1.911 -1.732 2.942; H -2.674 -1.937 1.355; O -1.065 -0.661 1.429"}}, {"species": "CH3O", "spin_in_ωB97M-V": "doublet", "in_PBE0-D3(BJ)": {"bond_lengths_Å": {"C–H": [1.1, 1.11], "C–O": [1.35]}, "atoms_Å": "C 0.000 0.000 0.000; H 0.442 -0.913 -0.423; H -1.065 0.090 -0.254; H 0.047 -0.116 1.100; O 0.713 1.119 -0.273"}}, {"species": "TaO(CH3O)4", "spin_in_ωB97M-V": "doublet", "spins_relaxed_in_DFT": ["doublet"], "in_PBE0-D3(BJ)": {"ligands": [{"ligand": "CH3O", "count": 3, "distances_Å": {"Ta–O": [1.888]}, "summed_bond_order": 0.96, "intrinsic_charge_e": -0.29}, {"ligand": "CH3O", "count": 1, "distances_Å": {"Ta–O": [1.92]}, "summed_bond_order": 0.87, "intrinsic_charge_e": -0.32}, {"ligand": "O", "count": 1, "distances_Å": {"Ta–O": [1.923]}, "summed_bond_order": 0.9, "intrinsic_charge_e": -0.49}], "centre's_charge_e": {"intrinsic": 1.82, "Bader": 2.98}, "atoms_Å": "Ta 0.000 0.000 0.000; C 1.816 2.575 0.400; H 1.867 2.999 1.407; H 1.180 3.215 -0.218; H 2.822 2.562 -0.026; O 1.311 1.280 0.457; C -2.705 -0.608 -1.546; H -2.434 -0.299 -2.559; H -3.265 -1.545 -1.603; H -3.352 0.161 -1.114; O -1.568 -0.802 -0.763; C 1.094 -2.311 -1.731; H 1.607 -2.061 -2.663; H 0.054 -2.570 -1.957; H 1.585 -3.180 -1.286; O 1.157 -1.230 -0.847; C -1.570 -1.067 2.435; H -1.188 -1.883 3.053; H -2.070 -0.344 3.085; H -2.300 -1.471 1.727; O -0.511 -0.451 1.762; O -0.778 1.485 -0.941"}}, {"species": "CH3", "spin_in_ωB97M-V": "doublet", "in_PBE0-D3(BJ)": {"bond_lengths_Å": {"C–H": [1.08]}, "atoms_Å": "C 0.000 0.000 0.000; H 0.208 0.568 0.894; H -0.318 -1.029 0.076; H 0.110 0.460 -0.970"}}, {"species": "Ta(CH3O)3(HCHO)", "spin_in_ωB97M-V": "singlet", "spins_relaxed_in_DFT": ["singlet"], "in_PBE0-D3(BJ)": {"ligands": [{"ligand": "HCHO", "count": 1, "distances_Å": {"Ta–C": [2.096], "Ta–O": [1.916]}, "summed_bond_order": 1.74, "intrinsic_charge_e": -0.71}, {"ligand": "CH3O", "count": 1, "distances_Å": {"Ta–O": [1.868]}, "summed_bond_order": 1.01, "intrinsic_charge_e": -0.32}, {"ligand": "CH3O", "count": 2, "distances_Å": {"Ta–O": [1.896]}, "summed_bond_order": 0.94, "intrinsic_charge_e": -0.36}], "centre's_charge_e": {"intrinsic": 1.72, "Bader": 2.78}, "atoms_Å": "Ta 0.000 0.000 0.000; C -0.675 1.971 0.231; H -0.118 2.688 0.836; H -1.339 2.463 -0.483; O -1.324 0.961 0.997; C 1.995 -0.616 2.338; H 1.884 -1.694 2.478; H 1.460 -0.098 3.138; H 3.055 -0.362 2.399; O 1.502 -0.232 1.086; C -2.503 -1.793 0.147; H -2.611 -2.689 0.763; H -3.006 -0.957 0.640; H -2.982 -1.979 -0.819; O -1.142 -1.513 -0.035; C 0.530 0.794 -2.989; H 1.540 0.952 -3.377; H -0.042 0.231 -3.731; H 0.057 1.770 -2.843; O 0.592 0.085 -1.790"}}, {"species": "CH3OH", "spin_in_ωB97M-V": "singlet", "in_PBE0-D3(BJ)": {"bond_lengths_Å": {"C–H": [1.09, 1.1], "C–O": [1.41], "O–H": [0.96]}, "atoms_Å": "C 0.000 0.000 0.000; H -0.358 0.795 -0.663; H -0.805 -0.722 0.130; H 0.231 0.434 0.979; O 1.096 -0.699 -0.547; H 1.821 -0.085 -0.672"}}, {"species": "TaH(CH3O)4", "spin_in_ωB97M-V": "singlet", "in_PBE0-D3(BJ)": {"ligands": [{"ligand": "CH3O", "count": 3, "distances_Å": {"Ta–O": [1.9]}, "summed_bond_order": 0.94, "intrinsic_charge_e": -0.35}, {"ligand": "CH3O", "count": 1, "distances_Å": {"Ta–O": [1.879]}, "summed_bond_order": 1.0, "intrinsic_charge_e": -0.3}, {"ligand": "H", "count": 1, "distances_Å": {"Ta–H": [1.779]}, "summed_bond_order": 0.79, "intrinsic_charge_e": -0.3}], "centre's_charge_e": {"intrinsic": 1.66, "Bader": 2.83}, "atoms_Å": "Ta 0.000 0.000 0.000; C -1.194 2.807 -0.832; H -1.791 2.861 0.083; H -0.529 3.676 -0.867; H -1.868 2.857 -1.692; O -0.453 1.630 -0.865; C -0.332 -1.980 2.451; H -0.804 -2.948 2.258; H -1.046 -1.338 2.975; H 0.536 -2.141 3.097; O 0.065 -1.397 1.256; C 2.682 1.419 -0.429; H 2.120 2.179 -0.980; H 3.270 1.908 0.352; H 3.370 0.920 -1.116; O 1.822 0.483 0.157; C -1.039 -0.845 -2.755; H -1.095 0.222 -2.991; H -2.012 -1.302 -2.950; H -0.301 -1.315 -3.411; O -0.692 -1.048 -1.415; H -1.146 0.662 1.188"}}, {"species": "HCHO", "spin_in_ωB97M-V": "singlet", "in_PBE0-D3(BJ)": {"bond_lengths_Å": {"C–H": [1.11], "C–O": [1.2]}, "atoms_Å": "C 0.000 0.000 0.000; H -0.018 0.589 0.937; H -0.346 -1.049 0.077; O 0.372 0.470 -1.035"}}], "relaxed_again_in_plane_waves": {"method": "From the same search, relaxed in rev-vdW-DF2 with the spin held, and with vibrations by finite differences. Its entropy is harmonic, at 1 bar, with softer modes raised to 50 cm⁻¹.", "species": [{"species": "Ta(CH3O)5", "in_rev-vdW-DF2": {"spin": "singlet", "entropy_at_298_K_J_per_mol_K": 612, "wavenumbers_cm⁻¹_(imaginary_as_negative)": "43 44 53 57 72 77 88 95 104 108 110 115 124 147 170 185 204 259 266 277 303 310 463 499 521 537 547 1074 1077 1093 1106 1132 1136 1136 1137 1140 1140 1141 1142 1144 1147 1168 1418 1420 1421 1421 1423 1441 1441 1441 1443 1445 1445 1446 1446 1449 1450 2893 2895 2906 2908 2911 2950 2952 2962 2966 2970 2970 2974 2976 2978 2982"}}, {"species": "Ta2(CH3O)10", "in_rev-vdW-DF2": {"spin": "singlet", "entropy_at_298_K_J_per_mol_K": 980, "wavenumbers_cm⁻¹_(imaginary_as_negative)": "32 36 39 43 52 54 56 62 69 74 82 89 92 95 98 100 103 104 108 110 113 117 123 123 125 130 147 154 156 167 170 175 184 194 201 207 223 228 236 251 258 268 278 286 289 306 317 326 343 372 446 454 470 478 487 505 519 526 542 557 1012 1039 1082 1086 1090 1094 1096 1104 1126 1131 1133 1133 1136 1137 1138 1139 1139 1140 1141 1141 1142 1143 1144 1144 1144 1147 1154 1156 1157 1165 1412 1414 1417 1418 1419 1420 1421 1422 1424 1426 1432 1435 1436 1437 1438 1439 1439 1440 1441 1442 1443 1444 1444 1445 1446 1449 1450 1451 1454 1457 2889 2890 2893 2894 2898 2898 2900 2901 2917 2924 2946 2948 2950 2953 2954 2956 2956 2958 2961 2962 2964 2967 2970 2972 2975 2976 2977 2989 3008 3009"}}]}, "notes_on_the_results": {"doubts": ["The total lacks Ta(CH3O)5 → TaH(CH3O)4 + HCHO, which has no rate but may be faster.", "The splitting of Ta2(CH3O)10 isn't counted as decomposition. In ωB97M-V, under 0.1% of the formula units in 10 Pa are single Ta(CH3O)5 at 100 °C, and 100% at 400 °C. The total lacks their reactions with each other, and the oligomers' own channels."]}, "run_times": ["search over shapes, conformers and spins, with the learned potential OrbMol-v2, 2 runs (26 to 52 atoms): 374 to 1,275 s each on 16 vCPUs (AMD EPYC).", "rev-vdW-DF2 relaxations and vibrations in plane waves, in the DFT code (26 atoms): 1,373 s on 16 vCPUs (AMD EPYC).", "single points in four functionals in plane waves, in the DFT code, 7 runs (20 to 26 atoms): 98 to 217 s each on 16 vCPUs (AMD EPYC).", "rev-vdW-DF2 relaxations and vibrations in plane waves, in the DFT code (52 atoms): 347 s on one H200.", "single points in four functionals in plane waves, in the DFT code, 2 runs (52 atoms): 133 to 136 s each on 32 vCPUs (AMD EPYC).", "PBE0-D3(BJ) relaxations and vibrations, in the DFT code, 2 runs (22 to 26 atoms): 237 to 1,505 s each on 16 vCPUs (AMD EPYC).", "single points in four functionals, with PBE0's charges and bond orders, in the DFT code, 3 runs (22 to 26 atoms): 150 to 292 s each on 16 vCPUs (AMD EPYC).", "survey of the ways to fall apart, with the learned potential OrbMol-v2 (26 atoms): 64 s on 16 vCPUs (AMD EPYC).", "PBE0 single points without and with spin–orbit coupling, in the DFT code, 6 runs (20 to 26 atoms): 17 to 287 s each on 8 vCPUs (AMD EPYC).", "CCSD(T) in a triple-zeta basis, and MP2 in a quadruple-zeta one, in the DFT code, 5 runs (21 to 26 atoms): 29 to 86 s each on one H200.", "PBE0-D3(BJ) relaxations and vibrations, in the DFT code (52 atoms): 165 s on one H200.", "single points in four functionals, with PBE0's charges and bond orders, in the DFT code (52 atoms): 42 s on one H200.", "PBE0 single points without and with spin–orbit coupling, in the DFT code (52 atoms): 31 s on 32 vCPUs (AMD EPYC).", "search over shapes, conformers and spins, with the learned potential OrbMol-v2, 8 runs (4 to 22 atoms): 10 to 332 s each on 4 vCPUs (AMD EPYC, Intel Xeon).", "PBE0-D3(BJ) relaxations and vibrations, in the DFT code, 3 runs (20 to 22 atoms): 583 to 1,818 s each on 8 vCPUs (AMD EPYC).", "single points in four functionals, with PBE0's charges and bond orders, in the DFT code, 3 runs (20 to 22 atoms): 210 to 329 s each on 8 vCPUs (AMD EPYC).", "single points in four functionals in plane waves, in the DFT code, in which at least one calculation stopped for want of memory, 3 runs (20 to 22 atoms): 133 to 181 s each on 8 vCPUs (AMD EPYC).", "PBE0-D3(BJ) relaxations and vibrations, in the DFT code, 4 runs (4 to 6 atoms): 8 to 56 s each on 4 vCPUs (AMD EPYC).", "single points in four functionals, with PBE0's charges and bond orders, in the DFT code, 4 runs (4 to 6 atoms): 8 to 27 s each on 4 vCPUs (AMD EPYC).", "PBE0 single points without and with spin–orbit coupling, in the DFT code, 4 runs (4 to 6 atoms): 3 to 16 s each on 4 vCPUs (AMD EPYC).", "CCSD(T) in a triple-zeta basis, and MP2 in a quadruple-zeta one, in the DFT code, 4 runs (4 to 6 atoms): 4 to 20 s each on 4 vCPUs (AMD EPYC).", "single points in four functionals in plane waves, in the DFT code, 4 runs (4 to 6 atoms): 43 to 134 s each on 8 vCPUs (AMD EPYC).", "search for a saddle point, with the learned potential OrbMol-v2, 2 runs (26 atoms): 418 to 583 s each on 16 vCPUs (AMD EPYC).", "CCSD(T) in a triple-zeta basis, and MP2 in a quadruple-zeta one, in the DFT code (20 atoms): 603 s on 32 vCPUs (AMD EPYC).", "PBE0-D3(BJ) saddle search and vibrations, in the DFT code (26 atoms): 1,251 s on 16 vCPUs (AMD EPYC)."]}